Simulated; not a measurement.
{"material": "amorphous Ge₁₇In₆Ga₅Te₇₂", "family": "selector and phase-change alloys", "design": {"base": "Te", "second": "Ga", "second_percent": 5, "third": "In", "third_percent": 6, "fourth": "Ge", "fourth_percent": 17}, "nominal_atomic_percent": {"Ga": 5.0, "Ge": 17.0, "In": 6.0, "Te": 72.0}, "method": "A learned potential (a NEP) cooled 6 melts of about 100 atoms (starting temperature 1200 K) at 0.7 K/ps, under 0.3 GPa, and another, PET-MAD, annealed them. r²SCAN+rVV10 then relaxed each glass's atoms and volume at 0 K. The melts were cooled under a load, which was chosen to bring six trial glasses near their measured densities. So fast a quench leaves more disorder than a real glass has, and the composition may really crystallise or unmix. VASP then calculated the cells in r²SCAN+rVV10 at one k-point, without spin. A cell counts as relaxed if no force is over 0.15 eV/Å. A learned potential proposes how the ions follow a strain or a field, and directions in which it slides are pinned. That can leave one cell's modulus a fifth too high. The moduli are Voigt's averages, an upper bound. Neighbours are counted within 0.4 Å of the sum of their covalent radii but not across four-membered rings, and their means are over the atoms. The mean bond length averages each kind of bond's median. The formation energy is from the elements' crystals and molecules, whose runs had their own cutoff and k-meshes, with no correction. The electrons' responses are plain r²SCAN's. The spectrum is of independent electrons on a finer mesh, with the empty bands raised by HSE06's shift. Tauc's line is fitted where α is 100,000 to 400,000 per cm. The index is at 1550 nm, from that spectrum alone. The index leaves out the defects' absorption, below the Tauc gap or under 0.25 eV in r²SCAN. A nearly gapless cell's index can be a fifth from the others'.", "check_against_measurements": {"summary": "Against measurements on chalcogenide films and glasses, this method's mean error, and its root-mean-square error in a change, were: density 3% low and 4% (32 cases, and 1 with no value); Young's modulus 14% low and 20% (32 cases); index 7% high and 11% (18 cases); dielectric constant κ 4% high and 24% (8 cases, and 2 with no value); Tauc gap 22% low and 29% (27 cases). Over amorphous materials of all sorts, they were 1% high and 2% for 50 bond lengths, and 1% high and 13% for 53 coordination numbers. Between like materials the Tauc gap did no better than predicting no change. There were too few cases to judge dielectric constant κ. No formation energy or thermal conductivity was compared.", "properties": {"density": {"bar": "met", "least_change_taken_as_resolved": "10%"}, "Young's modulus": {"bar": "missed, with an error in a change of 20%, against a bar of 13% and 44% for predicting no change", "least_change_taken_as_resolved": "22%"}, "refractive index": {"bar": "missed, with an error in a change of 11%, against a bar of 3.5% and 22% for predicting no change", "least_change_taken_as_resolved": "13%"}, "mean bond length": {"bar": "missed, with an error in a change of 2.7% among films, against a bar of 2% and 22% for predicting no change", "least_change_taken_as_resolved": "4%"}, "mean coordination number": {"bar": "missed, with an error in a change of 13% (15% among films), against a bar of 10% and 69% for predicting no change", "least_change_taken_as_resolved": "17%"}}, "failed": {"Tauc gap, between like materials": "an error in a change of 29%, against a bar of 9% and 24% for predicting no change"}}, "remarks": ["Tauc's line is fitted to the cells' mean r²SCAN spectrum of independent electrons, raised by that much, where α is 100,000 to 400,000 cm⁻¹."], "density_g_per_cm3": {"mean": 5.488, "standard_error": 0.019, "cells": 6}, "youngs_modulus_gpa": {"mean": 22.604, "standard_error": 0.695, "cells": 6}, "refractive_index": {"mean": 4.197, "standard_error": 0.101, "cells": 4}, "tauc_gap_ev": {"mean": 0.639, "standard_error": 0.049, "cells": 4}, "mean_coordination": {"mean": 2.78, "standard_error": 0.019, "cells": 6}, "mean_bond_length_angstrom": {"mean": 2.731, "standard_error": 0.003, "cells": 6}, "formation_energy_ev_per_atom": {"mean": -0.036, "standard_error": 0.006, "cells": 6}, "reuss_lower_bound_on_youngs_modulus_gpa": 21.194, "neighbours": {"Ga": {"Te": {"number": 4.0, "median_distance_angstrom": 2.644}}, "Ge": {"Ge": {"number": 0.137, "median_distance_angstrom": 2.553}, "Te": {"number": 3.618, "median_distance_angstrom": 2.649}}, "In": {"Te": {"number": 4.194, "median_distance_angstrom": 2.86}}, "Te": {"Ga": {"number": 0.278, "median_distance_angstrom": 2.644}, "Ge": {"number": 0.854, "median_distance_angstrom": 2.649}, "In": {"number": 0.35, "median_distance_angstrom": 2.86}, "Te": {"number": 0.866, "median_distance_angstrom": 2.851}}}, "spectrum": {"note": "Near and below the gap it includes the defect states that so fast a quench leaves.", "photon_energy_ev": [0.1, 0.6, 1.1, 1.6, 2.1, 2.6, 3.1, 3.6], "epsilon_2": [0.0, 1.764, 5.924, 11.48, 14.038, 14.257, 12.526, 11.436]}, "notes_on_the_results": {"remarks": ["Cell 1 gave no response to a field. Its ε∞ was very uneven or far too large, as a level in the gap can make it, and is left out.", "Cell 2 gave no response to a field. The electrons didn't reach self-consistency.", "Cell 4 gave no response to a field. Its gap in r²SCAN is under 0.25 eV, which is too narrow for a finite field.", "HSE06's highest filled and lowest empty levels at Γ, which may be a defect's, lie 0.87, 0.84, 0.90, 0.51 eV apart in the cells. It puts the six levels on each side of the gap 0.33 eV further apart, on average, than r²SCAN does.", "The cells' own indices are 4.233, 3.940, 4.306, 4.384, and those cells' mean density is 5.467 g/cm³.", "These cells' mean spectrum absorbs at the index's wavelength (α is about 40,000 cm⁻¹), so that figure is the real part."]}, "run_times": ["melt and quench on a learned NEP in LAMMPS, and an anneal on PET-MAD-S 1.6, 6 runs (98 to 102 atoms): 748 to 1,162 s each on 4 vCPUs (AMD EPYC).", "r²SCAN+rVV10 relaxation in VASP, 6 runs (98 to 102 atoms): 801 to 3,807 s each on 16 vCPUs (AMD EPYC, Intel Xeon).", "r²SCAN response to a field in VASP, 2 runs (98 atoms): 4,882 to 5,656 s each on 16 vCPUs (AMD EPYC).", "r²SCAN+rVV10 force constants in VASP, 2 runs (98 atoms): 696 to 934 s each on 16 vCPUs (AMD EPYC).", "r²SCAN+rVV10 elastic constants in VASP, 6 runs (98 to 102 atoms): 880 to 1,530 s each on 16 vCPUs (AMD EPYC, Intel Xeon).", "HSE06 levels in VASP, 4 runs (98 to 102 atoms): 176 to 241 s each on 16 vCPUs (AMD EPYC).", "r²SCAN optical spectrum in VASP, 4 runs (98 to 102 atoms): 545 to 875 s each on 16 vCPUs (AMD EPYC).", "r²SCAN response to a field in VASP, with no result, 2 runs: 118 to 10,289 s each on 16 vCPUs (AMD EPYC)."]}